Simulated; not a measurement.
{"formula": "LaMgSb2", "space_group": "P4/nmm", "property": "optical response and colour of a metal", "method": {"name": "r²SCAN+rVV10", "program": "dft", "known_error": "In our tests on 21 metals, its reflectance near 633 nm missed the measured one by 4 percentage points in the median, but by 19 to 28 in copper, TiN and AuAl₂, and in an earlier test by 38 in VN."}, "notes": ["The spectrum is that of independent particles, without local fields or spin–orbit coupling. The free electrons' damping isn't calculated, but taken as 0.1 eV. The transitions between bands are smeared by 0.1 eV, and their lifetimes, which would smooth peaks and dips, are left out.", "A reflectance is a flat surface's at normal incidence, and the colour is that of its mirror reflection in daylight. They and ε are means over polarisations. The film is free-standing and has that mean ε, and the sunlight is AM1.5G. The sphere is far smaller than the wavelength, and a value for a range is a mean over photon energy. The dip is the lowest clear local minimum from 390 to 750 nm, and its place is only rough.", "These are the figures of the magnetic order that is given, and can change much with that order. The plasma energy and colour can be far off if the moments are false. r²SCAN+rVV10 misplaces the f levels of La, so the transitions from or to them are unreliable.", "The lowest plasmon is taken as the first energy at which ε₁ rises through zero with an ε₂ under 2, or under 5 if that zero is sharp. The strongest peak of energy loss can lie far higher. Over 8 eV ε₁ often grazes zero, so the plasmon can be many eV wide, and another zero could have counted. Its energy hasn't been tested against measurement.", "The remaining notes are on the crystal's structure and ground state.", "r²SCAN+rVV10 can give a metal moments that are too large, or that the real one lacks, and can choose the wrong order."], "values": {"unscreened_plasma_energy_of_free_electrons_eV": 3.62, "least_unscreened_plasma_energy_over_polarisations_eV": 2.28, "polarisation_of_plasmon_and_onset": "across c", "lowest_plasmon_eV": 13.82, "interband_onset_eV": null, "reflectance_percent": {"450 nm": 46, "550 nm": 35, "633 nm": 34, "650 nm": 36}, "permittivity_at_633_nm": {"ε1": 6.0, "ε2": 8.2}, "dip_in_reflectance": {"wavelength_nm": 600, "reflectance_percent": 32}, "interband_ε2": {"0.5 eV": 23, "0.75 eV": 22, "1 eV": 22, "1.25 eV": 19, "1.5 eV": 9.7, "2 eV": 7.9, "3 eV": 16, "5 eV": 9.6}, "colour_CIELAB": {"L*": 66, "a*": 1, "b*": -12, "C*": 12}, "sunlight_absorbed_by_an_opaque_piece_percent": 53, "daylight_through_a_10_nm_film_percent": 40, "width_of_hyperbolic_range_eV": 0.0, "absorption_of_a_small_sphere_in_water_um2_per_um3": {"400 to 700 nm": 11, "700 to 1350 nm": 7.8}, "mean_interband_ε2_from_800_to_2500_nm": 19}, "structure": {"origin_choice": 2, "cell": {"a": 4.457, "c": 11.234}, "sites": [["La", "2c", 0.25, 0.25, 0.2827], ["Mg", "2a", 0.75, 0.25, 0], ["Sb", "2b", 0.75, 0.25, 0.5], ["Sb", "2c", 0.25, 0.25, 0.8323]], "relaxed_in": "r²SCAN+rVV10", "starting_structure": "a calculated one from the Alexandria database"}, "ground_state": {"method": "r²SCAN+rVV10", "program": "dft", "energy_above_hull_meV_per_atom": 62, "magnetic_order": "ferromagnetic", "kind_of_order_is_decided_in_this_method": false}, "notes_on_the_results": {"notes": ["The free electrons' plasma energy is 3.62 eV (4.1 across c and 2.3 along c). The plasmon is given for light polarised across c, where the crystal conducts best. That polarisation's ε₁ first rises through zero at 1.64 eV, but with an ε₂ of 11 that is too damped to count as a plasmon. The lowest zero that is sharp, or has little loss, is the plasmon at 13.82 eV.", "Up to 8 eV, the mean ε₂ of the transitions between bands has a local peak of 19 at 3.6 eV. For light polarised across c, the ε₂ of the transitions between bands is already over 1 at 0.3 eV, the lowest energy that is looked at, so no onset is given. A clear window, in which it stays under 1 just above the plasmon, is looked for only where the plasmon lies under 5 eV.", "At 633 nm, depending on the polarisation, it reflects 32% across c and 39% along c, a contrast of 8 points by the unrounded values.", "Between 0.5 and 5 eV, a small sphere of it in water absorbs with its most prominent peak at 1.88 eV, where its cross-section for each volume is 15 μm² per μm³ and ε is 0.71 + 8.2i for the polarisation that absorbs most. By 5 eV that cross-section has risen further, to 56. The sphere's plasmon needs ε₁ near −3.5 and a small ε₂.", "From 0.51 eV to 1.64 eV, ε₁ is negative for one polarisation and positive for another, and that is the widest of several such stretches. But to count as hyperbolic it has to be larger in size than ε₂ in both, and no such range is 0.05 eV wide. Within that stretch it comes nearest at 1.36 eV, where ε is −8.9 + 16i across c and 8.0 + 8.1i along c."]}, "run_times": {"this_property": ["r²SCAN+rVV10 single point with independent-particle optics (8 atoms, 384 k-points, 192-point k-mesh for the optics, 138 bands, k·p interpolation between the k-points, spin-polarised): 48 s on 16 vCPUs (AMD EPYC)."]}}